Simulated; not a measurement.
{"formula": "BeBr2", "space_group": "Ibam", "property": "relaxed structure and ground state", "method": {"name": "revPBE", "program": "dft", "in_general": "The crystal is relaxed with density functional theory in a plane-wave PAW code, using revPBE, a GGA functional, with spin. DFT starts from a learned potential's guess (PET-MAD or PET-OMat) where that lies near the starting structure, and from the starting structure too where the guess goes far. A few collinear magnetic orders are tried wherever a moment survives, and the relaxation keeps the starting symmetry unless such an order lowers it. All this is at 0 K, for perfectly ordered crystals, without zero-point energy, spin–orbit coupling, a Hubbard U or long-range dispersion forces."}, "caution": "Some of these results are doubtful; see the notes after them.", "structure": {"cell": {"a": 7.803, "b": 13.875, "c": 5.645}, "sites": [["Be", "4a", 0, 0, 0.25], ["Br", "8j", 0.1547, 0.0869, 0]], "relaxed_in": "revPBE", "starting_structure": "a measured one from the Crystallography Open Database", "before_relaxation": {"space_group": "Ibam", "cell": {"a": 5.569, "b": 10.405, "c": 5.543}, "sites": [["Be", "4a", 0, 0, 0.25], ["Br", "8j", 0.2142, 0.115, 0]]}}, "values": {"volume_Å3_per_atom": 50.92, "density_g_per_cm3": 1.83, "formation_energy_eV_per_atom": -1.068, "band_gap_eV": 5.28, "least_direct_gap_eV": 5.3, "magnetic_order": "none"}, "measured": ["Measured at an unlisted temperature: a = 5.569 Å, b = 10.405 Å and c = 5.543 Å (Zhurnal Neorganicheskoi Khimii 45, 1619, 2000; COD 1526850). The relaxed volume is 90.3% larger. In the measured cell, the relaxed fractional coordinates put every atom within 0.45 Å of its measured place."], "notes_on_the_results": {"notes": ["Relaxed BeBr₂: space group Ibam, 6 atoms in the primitive cell, 50.92 Å³ per atom, 1.83 g/cm³", "Neighbours: Be has 4 Br at 2.21 Å [BeBr₄ tetrahedron, angles 101 to 114°]. Br has 2 Be at 2.21 Å (79° apart). The shortest Be–Be distance is 2.82 Å.", "The strongest bonds, judged by their lengths, form chains, and the shortest contact between those is Br–Br at 5.54 Å.", "DFT ends in this structure from a learned potential's guess, which lay near the starting structure.", "Formation energy: −1.068 eV per atom, from hcp Be (space group P6_3/mmc) and solid Br₂ (space group Cmce).", "Magnetism: no moments survive from a start with parallel spins.", "Band gap (revPBE): 5.28 eV, indirect, from the zone-boundary point k = (0.5, 0.5, 0) to Γ. The least direct gap is 5.30 eV, at Γ. Here k is in the reciprocal axes of the conventional cell."], "on_the_method": {"caveats": ["Its layers, chains or molecules are all but unbound in this functional, so its volume probably depends on where the relaxation stopped."]}}, "run_times": {"this_calculation": ["revPBE single point (6 atoms, 72 k-points, spin-polarised): 4 s on 4 vCPUs (AMD EPYC).", "revPBE relaxation, 3 runs (6 atoms): from 4 s (32 k-points, 2 steps) to 16 s (72 k-points, 17 steps) on 4 vCPUs (AMD EPYC), summing to 26 s.", "revPBE single point with band energies, 2 runs (6 atoms, 32 k-points): 4 s (bands at 11 k-points) and 7 s (bands at 43 k-points) on 4 vCPUs (AMD EPYC).", "Together these used 2.7 vCPU-minutes."]}}